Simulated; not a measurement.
{"formula": "Ti2MnPt", "space_group": "P4/mmm", "property": "a calculation that gave no result", "of": {"calculation": "magnetocrystalline anisotropy", "settings": {"functional": "r2SCAN", "self-consistent": false}}, "method": {"name": "magnetocrystalline anisotropy, for the crystal as relaxed in r²SCAN", "program": "dft"}, "notes": ["The remaining notes are on the crystal's structure and ground state.", "r²SCAN can give a metal moments that are too large, or that the real one lacks, and can choose the wrong order."], "caution": "The crystal's structure or ground state is in some doubt; see the notes after the results.", "structure": {"cell": {"a": 4.299, "c": 3.29}, "sites": [["Ti", "2e", 0, 0.5, 0.5], ["Mn", "1a", 0, 0, 0], ["Pt", "1c", 0.5, 0.5, 0]], "relaxed_in": "r²SCAN", "starting_structure": "a calculated one from the Alexandria database"}, "ground_state": {"method": "r²SCAN", "program": "dft", "energy_above_hull_meV_per_atom": 64, "magnetic_order": "ferrimagnetic"}, "notes_on_the_results": {"notes": ["The anisotropy is not settled, since the finest k-mesh gives K = −1.27 MJ/m³, but only to within about 0.48. Spin–orbit coupling is added to the collinear state by second variation. In r²SCAN the spin moments within atomic spheres are Ti −0.84, Mn 2.95, Pt 0.07 μB. The net spin moment gives μ₀M = 0.16 T. The magnetic atoms are taken to be those of Mn. The finest k-mesh has 18,522 points, with 46 empty bands and a smearing of 0.1 eV.", "The remaining notes are on the crystal's structure and ground state.", "Another structure of this formula, one from OQMD in space group P4/mmm too but with its atoms arranged differently, lies 43 meV per atom below the crystal."]}, "run_times": {"this_calculation": ["r²SCAN single point with force-theorem magnetic anisotropy (4 atoms, 686 k-points, spin-polarised): 48 s on 4 vCPUs (Intel Xeon).", "r²SCAN single point with force-theorem magnetic anisotropy, 2 runs (4 atoms, 686 k-points, spin-polarised): 34 s (5,488-point k-mesh for the non-self-consistent bands) and 97 s (18,522-point k-mesh for the non-self-consistent bands) on 16 vCPUs (Intel Xeon).", "pymatgen, Ewald sums of magnetic dipoles: 1 s on 4 vCPUs (AMD EPYC).", "Together these used 38 vCPU-minutes."]}}